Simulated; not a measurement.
{"formula": "Cs3IO5", "space_group": "Cmcm", "property": "Bader charges", "method": {"name": "r²SCAN, with Bader's analysis of the density", "program": "our DFT code", "known_error": "In our tests on over 100 crystals, our DFT code's and VASP's mean charges of an element differed by 0.01 e in the median, and by about 0.3 e at most, in perchlorates, where our DFT code's match a calculation with all the electrons."}, "notes": ["A Bader charge is not an oxidation state: in a salt it's usually smaller, and in an alloy it also counts how the atoms share the space.", "Our own script averages the atoms' charges, and gives any maximum of the density on a bond between two like atoms of a non-metal or metalloid to those atoms.", "The values leave out spin–orbit coupling.", "The remaining notes are on the crystal's structure and ground state.", "The gap in r²SCAN is typically 20 to 30% too narrow, by our tests."], "values": {"mean_charges_e": {"Cs": 0.88, "I": 3.4, "O": -1.21}, "mean_basin_volumes_Å3": {"Cs": 34.3, "I": 10.9, "O": 17.1}}, "structure": {"cell": {"a": 9.696, "b": 8.817, "c": 9.321}, "sites": [["Cs", "4c", 0, 0.2008, 0.25], ["Cs", "8e", 0.2711, 0, 0], ["I", "4c", 0, 0.7415, 0.25], ["O", "4c", 0, 0.5339, 0.25], ["O", "8f", 0, 0.1685, 0.5722], ["O", "8g", 0.1921, 0.7481, 0.25]], "relaxed_in": "r²SCAN", "starting_structure": "a calculated one from the Materials Cloud three-dimensional crystals database, as copied in the data set Massive Atomic Diversity"}, "ground_state": {"method": "r²SCAN", "program": "our DFT code", "energy_above_hull_meV_per_atom": 0, "magnetic_order": "none"}, "run_times": {"this_property": ["Our DFT code, r²SCAN single point with Bader charges (18 atoms, 108 k-points): 23 s on 4 vCPUs (AMD EPYC)."]}}